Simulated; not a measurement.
{"material": "amorphous Ti₅₃Ta₃₀Al₁₇ oxide", "nominal_atomic_percent": {"Al": 5.55, "O": 67.37, "Ta": 9.79, "Ti": 17.29}, "how_its_cells_were_made": "The learned potential PET-MAD-S 1.6 cooled 6 melts of about 102 atoms (starting temperature 3500 to 4400 K) at 77 to 98 K/ps, with its pressure corrected to DFT's, to 45% of their starting temperature, and then to 300 K in a few ps. VASP, in r²SCAN+rVV10 without spin, then relaxed each glass's atoms and volume at 0 K. Springs kept the hot anions from pairing. So fast a quench leaves more disorder than a real glass has, and the composition may really crystallise or unmix.", "cell": "Number 2 of 6. One cell's values scatter about the glass's.", "atoms_in_the_cell": {"Al": 6, "O": 70, "Ta": 10, "Ti": 18}, "structure": {"method": "A learned potential's quench, last relaxed in r²SCAN+rVV10 by our DFT code.", "cubic_cell_side_angstrom": 10.819, "positions_angstrom": {"Al": [[0.79, 3.28, 4.56], [7.41, 6.07, 7.99], [2.32, 5.94, 9.06], [5.93, 7.1, 5.56], [1.53, 9.83, 6.9], [10.26, 0.35, 3.55]], "O": [[3.23, 9.5, 7.39], [3.27, 5.65, 3.06], [10.59, 9.49, 4.02], [9.13, 9.24, 6.23], [8.59, 0.18, 4.22], [6.77, 9.42, 4.35], [1.27, 7.48, 9.1], [7.85, 4.67, 3.89], [5.3, 3.69, 2.66], [0.94, 5.16, 8.04], [0.09, 9.64, 8.11], [3.59, 1.31, 6.16], [5.47, 5.91, 4.38], [0.53, 2.39, 1.08], [5.43, 8.2, 2.32], [1.3, 4.06, 3.02], [0.95, 8.26, 6.18], [10.1, 4.1, 10.47], [9.93, 7.02, 0.11], [3.16, 2.48, 3.73], [4.16, 2.17, 8.41], [2.91, 6.51, 7.25], [0.73, 9.61, 0.14], [5.12, 2.7, 0.02], [9.88, 2.52, 7.83], [0.6, 1.52, 4.2], [5.09, 3.82, 5.97], [9.74, 7.05, 4.07], [6.8, 5.57, 9.62], [7.35, 1.8, 2.45], [6.23, 8.11, 10.36], [6.78, 10.39, 2.03], [8.59, 8.59, 2.47], [4.63, 8.27, 5.63], [9.87, 0.45, 1.84], [2.53, 1.17, 10.61], [1.77, 3.33, 6.04], [5.78, 6.6, 7.27], [3.68, 4.76, 9.45], [6.41, 2.15, 4.79], [1.87, 0.12, 2.26], [8.98, 5.26, 8.75], [7.73, 5.03, 6.54], [10.02, 6.55, 6.68], [2.76, 3.63, 0.92], [1.46, 5.61, 0.0], [6.7, 2.21, 7.88], [8.07, 9.73, 0.07], [5.77, 9.02, 7.88], [10.39, 0.89, 10.05], [2.23, 10.25, 5.23], [1.08, 0.78, 7.25], [9.94, 5.12, 1.95], [0.52, 7.54, 2.16], [2.77, 7.85, 0.82], [4.42, 10.81, 3.91], [1.32, 6.23, 4.76], [8.18, 7.76, 8.35], [5.82, 0.17, 6.08], [7.66, 4.22, 0.85], [5.83, 10.79, 9.66], [2.68, 8.24, 3.49], [1.7, 2.97, 8.93], [7.8, 6.71, 1.18], [4.77, 5.97, 0.98], [8.36, 10.64, 8.37], [10.2, 4.15, 5.13], [7.65, 7.27, 5.2], [7.51, 1.77, 10.73], [3.93, 7.26, 9.38]], "Ta": [[8.59, 8.86, 4.44], [10.04, 0.65, 8.32], [0.93, 7.8, 0.1], [5.39, 2.04, 6.54], [0.67, 4.23, 1.14], [3.79, 7.27, 2.23], [6.97, 8.49, 1.23], [8.97, 5.52, 5.24], [2.62, 0.68, 3.83], [6.1, 4.17, 4.33]], "Ti": [[3.29, 3.93, 2.6], [6.74, 0.39, 3.88], [6.57, 2.94, 1.25], [2.28, 2.2, 7.28], [3.23, 2.8, 9.98], [8.2, 0.48, 1.1], [0.99, 7.95, 4.04], [4.28, 7.89, 7.69], [9.57, 6.91, 2.09], [9.78, 8.23, 7.51], [5.02, 5.95, 10.08], [10.41, 4.07, 8.66], [4.27, 10.06, 5.75], [8.58, 5.43, 10.64], [1.0, 0.64, 0.59], [7.01, 9.37, 9.06], [1.24, 6.42, 6.51], [6.03, 1.66, 9.5]]}}, "density": {"method": "The volume that VASP's r²SCAN+rVV10 gave after the learned potential's quench.", "known_error": "It was 4% from the measured density (root mean square) in 45 oxide glasses and dense films.", "g_per_cm3": 5.18}, "thermal_conductivity": {"method": "Calculated by the harmonic theory of Allen and Feldman, in r²SCAN+rVV10 without spin, by our plane-wave PAW DFT code. That relaxed the cell's atoms again at its volume, to 0.003 eV/Å, and found its force constants by perturbation theory, at 500 eV and Γ. They were interpolated to 4×4×4 wavevectors, with the long-ranged forces of the Born charges. A mode's diffusivity sums its couplings to the others by the heat flux, and we gave that sum's delta function a Gaussian's standard deviation of 1.2 meV, which is four spacings of the lower half of the modes. The modes have Bose–Einstein statistics, and the structure is frozen at every temperature. Anharmonicity, the long free paths of sound waves, any electrons' heat and a film's interfaces are left out.", "known_error": "It usually reads low, and it failed its check on films. For about 55 bulk oxide glasses at room temperature, it gave a median 0.8 of the measured value, and 0.65 to 1.1 for eight in ten. About a quarter of those were measured as diffusivities, which we multiplied by our own heat capacities. For 19 oxide and nitride films the median was 0.8 too, but that range was 0.5 to 1.6, and it predicted the changes between one laboratory's films no better than assuming none. In–Zn and In–Ga–Zn oxides read 0.45 to 0.75, and no oxide of Hf or Zr could be checked. Other temperatures are nearly unchecked, and the cold values can be much lower still, as Si₃N₄'s was at 100 K.", "cautions": ["Some of these results are doubtful; see the notes after them."], "at_300_k_w_per_m_k": 0.868, "along_x_y_and_z_at_300_k_w_per_m_k": [0.884, 0.912, 0.808], "by_temperature_w_per_m_k": {"100 K": 0.391, "150 K": 0.566, "200 K": 0.698, "250 K": 0.796, "300 K": 0.868, "400 K": 0.961, "500 K": 1.02, "600 K": 1.05}, "notes_on_the_results": {"cautions": ["In this cell, some interpolated modes away from Γ are imaginary, and are left out."]}}, "dielectric_response": {"method": "Perturbation theory in r²SCAN+rVV10 by our DFT code, on a shifted 2×2×2 mesh, with the ions' part from the harmonic modes at Γ. One soft mode can dominate that part in a cell.", "known_error": "These weren't themselves checked against measurements. In 356 oxide cells both constants were a median 2% above those of a method in VASP, whose static constant erred by about 25% against measured oxides. That one was 1.6 to 1.8 times too high for five of nine films with much La or Zr, and only 0.4 to 0.6 of the four highest measured constants, those of Nb₂O₅, SrTa₂O₆, LaLuO₃ and a bismuth borate.", "electronic_dielectric_constant": 4.59, "static_dielectric_constant": 21.5, "mean_born_charges_e": {"Al": 3.29, "O": -2.41, "Ta": 5.93, "Ti": 4.99}}, "run_times": ["r²SCAN+rVV10 relaxation, perturbation theory with a field and Allen–Feldman sums in our DFT code (104 atoms): 437 s on 16 vCPUs (AMD EPYC)."]}